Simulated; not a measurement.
{"formula": "Mg3WN4", "space_group": "Pmn2_1", "property": "point defect", "of": {"defect": "Li on Mg's site", "site": ["Mg", "2a", 0, 0.1622, 0]}, "method": {"name": "r²SCAN supercell at one k-point, searched from several starting structures in PBEsol, corrected for its size, and set against HSE06's band edges", "program": "VASP 6.6.1, with our DFT code for the band edges and the permittivity, and pydefect 0.10.1 for the correction", "known_error": "Twenty-four acceptors' levels were 0.26 eV from measured ones on average, and mostly too deep, and localised holes were up to 0.8 eV too deep; formation energies were 0.5 eV off for Schottky and Frenkel pairs, nearly all in halides, and a like calculation of neutral oxygen vacancies was 0.8 eV off."}, "notes": ["Charges from +1 to −1 were calculated, in a supercell of 64 atoms whose images lie 10.3 Å apart. There, at one mean-value k-point, away from Γ, VASP relaxed nine defect structures with PBEsol, and then, with r²SCAN, the best at each charge that the defect held. A relaxation stops, often at its first step in the second functional, once it is predicted to gain under 4 meV more in the first or 8 meV in the second, and that gain is counted. One that runs out of steps may have up to 50 meV left. The size correction (after Kumagai and Oba) uses a static permittivity of 8.0 to 9.9 by axis. Of two sites it is on the one that is lowest at a charge of −1, by 0.05 eV in PBEsol. Its other charges were started only there, and on another site its levels may differ.", "The remaining notes are on the crystal's structure and ground state.", "The gap in r²SCAN is typically 20 to 30% too narrow, by our tests."], "caution": "Some of these results are doubtful; see the notes after them.", "structure": {"cell": {"a": 6.734, "b": 5.821, "c": 5.243}, "sites": [["Mg", "2a", 0, 0.1622, 0], ["Mg", "4b", 0.2477, 0.3312, 0.4994], ["W", "2a", 0, 0.8295, 0.4911], ["N", "2a", 0, 0.1361, 0.5978], ["N", "2a", 0, 0.8271, 0.1378], ["N", "4b", 0.2308, 0.6772, 0.5986]], "relaxed_in": "r²SCAN", "starting_structure": "a calculated one from the Open Quantum Materials Database"}, "values": {"host_band_gap_eV": 4.83, "stable_charges": [0, -1], "further_charges_may_be_stable": true, "transition_levels": [{"charges": "0/-1", "above_valence_band_eV": 0.9, "below_conduction_band_eV": 3.93, "kind": "hole localised at the defect"}], "formation_energy_with_fermi_level_at_valence_band_top_eV": {"0": 2.49, "-1": 3.39}, "formation_energy_with_fermi_level_in_mid_gap_eV": 0.97, "growth_for_these_energies": {"favours_the_defect": "most", "chemical_potentials_from_elements_at_0_K_eV": {"Li": -0.8, "Mg": -1.12}, "in_equilibrium_with": ["N₂ gas at 1000 K and 1 bar", "solid MgWN₂ (structure by analogy)", "solid Li₆WN₄ from the Materials Project"]}, "unpaired_electrons": {"0": 1, "-1": 0}, "capture_of_a_carrier": {"charge_before": 0, "captures": "electron", "zero_phonon_line_eV": 3.93, "relaxation_energy_eV": 0.52, "mean_phonon_energy_meV": 65, "huang_rhys_factor": 8.1, "classical_barrier_to_nonradiative_capture_eV": 5.54, "emission_peak_if_radiative_eV": 3.41, "emission_width_at_300_K_eV": 0.47}}, "ground_state": {"method": "r²SCAN", "program": "our DFT code", "energy_above_hull_meV_per_atom": 0, "magnetic_order": "none"}, "notes_on_the_results": {"notes": ["Aligned by the mean electrostatic potential, HSE06's valence-band top lies 0.54 eV below r²SCAN's, and its conduction-band bottom 0.21 eV above r²SCAN's, whose gap is 4.07 eV with the supercell's settings. These values leave out spin–orbit coupling, which narrows the ground state's gap by 0.06 eV. Unless it is said below, a deep level stays put while those edges move, so its depth changes by that edge's shift.", "At the level (0/−1) the hole is localised on and around one N (one with 1 Li, 2 Mg and 1 W neighbours). Its energy is taken from the orbital that it empties, in the distorted cell with that orbital filled, since r²SCAN would spread it out, and moves with the valence-band top from r²SCAN to HSE06. It isn't known whether the defect can turn positive, since no starting structure put a second hole into the first one's distortion.", "At a charge of −1, it has 4 N at 2.11 to 2.17 Å, where Mg had 4 N at 2.08 to 2.11 Å. At a charge of 0 the defect has the localised hole. 43% of its orbital is on one N, with 22% on another N nearby. The first N's bond to W, of 1.85 Å, lengthens by 0.03 Å, its 2 bonds to Mg, of 2.05 Å, lengthen by 0.03 Å, and its bond to Li, of 2.15 Å, lengthens by 0.35 Å.", "At a charge of 0 the defect can capture an electron from the conduction-band bottom, which frees 3.93 eV. The atoms then move, by 1.2 amu^½ Å in mass-weighted distance, and give 0.52 eV to phonons, so the emission peaks at 3.41 eV. Of that relaxation, 0.20 eV is the correction for the cell's size, mostly for the ions' polarisation beyond it. The motion and its forces are only those within the cell. By the forces that set off that motion, the phonons' mean energy is 65 meV, and so the Huang–Rhys factor is 8.1. That makes the band 0.43 eV wide at half its height in the cold, and 0.47 eV at 300 K. The two states' parabolas cross 5.5 eV up, which is the classical barrier to capture without light. Any error in HSE06's gap passes into these energies. Stiff modes rule the phonons' mean energy, so the Huang–Rhys factor is a lower bound. The electron is taken from its band's edge, though by this method it first traps itself in this crystal, by 0.37 eV, which would lower the zero-phonon line by as much. In our tests in GaN, this method's emission peaks were 0.15 to 0.9 eV too low.", "N₂ is taken as no richer than at 1000 K and 1 bar, and all else is at 0 K. With the Fermi level less than 1.44 eV below the conduction-band bottom its energy is below zero, so it would form until it had pushed the Fermi level back.", "Only the nearest neighbours are listed, so longer bonds may be left out. HSE06 often makes so wide a gap too narrow, by a few tenths of an eV or, in the widest, by over 2 eV, so levels may lie further from one edge or both than is given, and one just inside the true gap may be missed. The edges' error also passes into the formation energies of charged states, and of those with a shallow or localised carrier."]}, "run_times": {"this_property": ["Our DFT code, r²SCAN single point (16 atoms, 48 k-points): 9 s on 4 vCPUs (Intel Xeon 6975P-C).", "Our DFT code, HSE06 single point with band energies (16 atoms, 36 k-points, bands at 8 k-points): 68 s on 16 vCPUs (AMD EPYC).", "Our DFT code, r²SCAN single point with band energies (16 atoms, 108 k-points, bands at 4 k-points): 16 s on 4 vCPUs (Intel Xeon 6975P-C).", "Our DFT code, r²SCAN DFPT Γ-point phonons, permittivity and Born charges with their ground state (16 atoms, 48 k-points, further k-points of its own for the field's response): 95 s on 4 vCPUs (Intel Xeon Platinum 8488C).", "pydefect, finite-size charge corrections, 16 runs: 2 to 4 s each on 4 vCPUs (AMD EPYC), summing to 45 s.", "Its runs, timed or not, include those on the perfect crystal, and any on an element, but not those behind its hull of competing phases."]}}